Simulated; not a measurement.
{"formula": "CrUSe4", "space_group": "P2/m", "property": "orbital make-up of the electronic states", "method": {"name": "r²SCAN+rVV10, with Löwdin's projections of the states", "program": "our DFT code", "known_error": "In our tests on 61 crystals, our DFT code and VASP agreed within 0.05 eV on a centre and 1 point on a share nine times in ten, but another choice of orbitals often changes a share by 10 to 60% of itself, and typically moves a centre by 0.1 eV, or by 0.3 for an early metal's d and 0.7 for a metal's p."}, "notes": ["Our DFT code projects the states on free atoms' orbitals, made orthogonal by Löwdin's method, and our own script averages over energy, so counts and shares are approximate.", "A shell's centre is the mean energy of the middle 80% of its filled states, over all its element's atoms, and its marks are the means around their 10% and 90% points. Its count includes its share of the bonds, so a formally empty shell has one too.", "In reality the 5f states of U are much changed by spin–orbit coupling and by correlation, which are left out, so their figures are only a rough guide.", "The shares of the highest filled and the lowest empty state are means over any states that are degenerate with them. Those within 0.3 eV can differ, since a flatter band nearby can outweigh that state.", "The rest of the states lies in shells that aren't named, such as most elements' outer s, or in no orbital, as between the atoms. Most metals' empty p shells aren't projected on, so their neighbours' counts and shares take in part of that weight.", "The d shell of U is wide enough to take in part of the neighbours' states, so its weight in the filled states can be too high.", "These states are calculated without spin–orbit coupling, which would split Se 4p.", "The remaining notes are on the crystal's structure and ground state.", "A partly filled 5f shell has several states in r²SCAN, and a calculation can end in one that is up to 0.1 eV per atom above the lowest, with another gap and another ranking of the magnetic orders.", "The ground state's moments on uranium are the spins alone, without the orbital moments that spin–orbit coupling brings. The real moments on uranium, and their order, may be quite different, or they may vanish.", "r²SCAN puts the filled 5f levels of uranium too high and the empty ones too low, so the real gap may be much wider than r²SCAN's.", "With spin–orbit coupling a gap in r²SCAN+rVV10 is usually too narrow, so it needn't be nearer the real one than the gap without.", "r²SCAN+rVV10 can choose the wrong magnetic order, or give one to a crystal that really has none."], "caution": "The crystal's structure or ground state is in some doubt; see the notes after the results.", "values": {"filled_shells": {"Cr 3d": {"electrons_per_atom": 4.7, "centre_eV": -1.8, "lower_mark_eV": -3.7, "upper_mark_eV": -0.6}, "U 6d": {"electrons_per_atom": 2.6, "centre_eV": null, "lower_mark_eV": null, "upper_mark_eV": -1.2}, "U 5f": {"electrons_per_atom": 2.8, "centre_eV": -0.65, "lower_mark_eV": -2.2, "upper_mark_eV": -0.1}, "Se 4p": {"electrons_per_atom": 4.3, "centre_eV": -2.09, "lower_mark_eV": -3.7, "upper_mark_eV": -0.6}}, "shares_within_0.3_eV_of_the_valence_band_top_percent": {"U 5f": 77, "Se 4p": 20, "Cr 3d": 2, "the rest": 1}, "shares_within_0.3_eV_of_the_conduction_band_bottom_percent": {"U 5f": 82, "Se 4p": 8, "U 6d": 5, "Cr 3d": 3, "the rest": 2}, "shares_of_the_highest_filled_state_percent": {"Se 4p": 95, "U 6d": 3, "the rest": 3}, "shares_of_the_lowest_empty_state_percent": {"U 5f": 89, "Se 4p": 6, "Cr 3d": 4, "the rest": 1}}, "structure": {"cell": {"a": 6.404, "b": 3.907, "c": 6.531, "beta": 107.46}, "sites": [["Cr", "1a", 0, 0, 0], ["U", "1e", 0.5, 0.5, 0], ["Se", "2m", 0.2379, 0, 0.7494], ["Se", "2n", 0.2138, 0.5, 0.2328]], "relaxed_in": "r²SCAN+rVV10", "starting_structure": "a calculated one from the Alexandria database"}, "ground_state": {"method": "r²SCAN+rVV10", "program": "our DFT code", "energy_above_hull_meV_per_atom": 56, "magnetic_order": "antiferromagnetic"}, "notes_on_the_results": {"notes": ["Part of U 6d lies far down, among the s bands, which pull its lower mark down to −12.3 eV, and can pull its centre too, which comes out at −4.05 eV, so neither is given as a value.", "Energies are from the valence-band top, and states are counted down to −12 eV, or −17 for Cr 3d, U 6d and Se 4p. A shell may have gaps between its marks, so its centre is a mean and needn't be a level. Weight in a distant band can pull a mark far out, and the centre too.", "The remaining notes are on the crystal's structure and ground state.", "Another structure of this formula, one from Alexandria in space group P2/m too but with its atoms arranged differently, lies 5 meV per atom below the crystal."]}, "run_times": {"this_property": ["Our DFT code, r²SCAN+rVV10 single point with density of states (12 atoms, 120 k-points, 630-point k-mesh for the density of states, spin-polarised): 75 s on 16 vCPUs (Intel Xeon)."]}}